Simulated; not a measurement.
{"formula": "Ag2CdCl4", "space_group": "I-42m", "property": "effective masses", "method": {"name": "r²SCAN+rVV10 without spin–orbit coupling or phonons, as the bare bands' conductivity masses, averaged over each edge's carriers at 300 K", "program": "The DFT code and BoltzTraP2 26.3.1", "known_error": "In our tests against HSE06 with spin–orbit coupling, r²SCAN's mean masses were 8% off for the electrons of 12 semiconductors and 13% off for the holes of nine, which were mostly too light."}, "notes": ["A carrier's mass is the harmonic mean over directions.", "The distance to the next band is the least at one k-point, among the states within 0.1 eV of the edge.", "Spin–orbit coupling splits a degenerate valence top, and can make the holes' density-of-states mass lighter.", "The remaining notes are on the crystal's structure and ground state.", "r²SCAN+rVV10 puts Cu's and Ag's filled d levels too high, so such a compound's gap is typically 1 to 2 eV too narrow, and can close."], "structure": {"cell": {"a": 5.414, "c": 12.485}, "sites": [["Ag", "4d", 0, 0.5, 0.25], ["Cd", "2a", 0, 0, 0], ["Cl", "8i", 0.2675, 0.2675, 0.1124]], "relaxed_in": "r²SCAN+rVV10", "starting_structure": "a calculated one, made by putting other elements into a structure from the Materials Project or the Crystallography Open Database and relaxing it with the learned potential PET-OMat"}, "values": {"electron_mass_mₑ": 0.37, "electron_masses_by_direction_mₑ": {"in the ab plane": 0.37, "along c": 0.38}, "electron_density_of_states_mass_mₑ": 0.36, "effective_density_of_conduction_states_at_300_K_per_cm3": 5.5e+18, "conduction_bottom_at": "Γ", "distance_to_the_next_conduction_band_eV": 3.21, "hole_mass_mₑ": 2.8, "hole_masses_by_direction_mₑ": {"in the ab plane": 2.9, "along c": 2.5}, "hole_density_of_states_mass_mₑ": 4.1, "effective_density_of_valence_states_at_300_K_per_cm3": 2.1e+20, "valence_top_at": "Γ", "distance_to_the_next_valence_band_eV": 0.0}, "ground_state": {"method": "r²SCAN+rVV10", "program": "dft", "energy_above_hull_meV_per_atom": 101, "magnetic_order": "none"}, "notes_on_the_results": {"notes": ["Two bands meet at the valence top, to within 5 meV."]}, "run_times": {"this_property": ["r²SCAN+rVV10 single point with band energies, 2 runs (7 atoms, 75 k-points): 10 s (bands at 23 k-points) and 13 s (bands at 38 k-points) on 4 vCPUs (Intel Xeon).", "r²SCAN+rVV10 single point with band energies, 4 runs (7 atoms, 75 k-points): from 5 s (bands at 171 k-points) to 23 s (bands at 320 k-points) on 16 vCPUs, summing to 41 s.", "BoltzTraP2, band interpolation and Boltzmann transport (7 atoms, 4 bands, 366 irreducible k-points): 9 s on 4 vCPUs (AMD EPYC).", "Together these used 13 vCPU-minutes."]}}